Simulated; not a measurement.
{"formula": "Sn4(C2O4)(PO4)2", "space_group": "P2_1/c", "property": "core-level shift in X-ray photoemission", "of": {"line": "O 1s", "reference": "IrO₂, in space group 136"}, "method": {"name": "r²SCAN without spin–orbit coupling, with a core electron taken out of one atom in a supercell of 160 atoms, and the valence electrons relaxed (ΔSCF). Our own script subtracts the reference crystal's result", "program": "VASP 6.6.1, with our DFT code and pydefect 0.10.1 for a charged supercell's images", "known_error": "In our tests on 16 lines of oxides with a gap, 11 shifts were 0.4 to 1.5 eV above the measured ones, by 1.1 on average, and the others, which were Ti's and those of the narrow-gap Bi₂O₂Se, were up to 0.8 below them."}, "notes": ["The hole leaves the supercell charged. The screening part includes a correction of +0.34 eV for its periodic images, with the electrons' permittivity of 3.2 to 3.8 that our DFT code gives in r²SCAN.", "Counted from the valence band's top, as the known error's measurements of such crystals are too, a shift tells as much of that top as of the atom's charge. Counted from the Fermi level, as most spectra are, the line would lie higher by up to that top's real distance from the conduction band. The top is r²SCAN's, whose error differs between kinds of state, so a small shift between two crystals with unlike tops may be the functional's.", "The sites of O are numbered as the structure lists them, and a value without a site is the mean over its atoms.", "A positive shift is a higher binding energy than the reference's. The initial-state part is from the level's depth in the ground state, and the screening part is positive where the hole is screened less well than in the reference. Satellites, vibrations and surfaces are left out.", "The level's depth is from the crystal's own cell, and the screening part from two runs of the supercell with the same settings, with the hole and without. There the hole's atom is a species of its own, and the others may have softer PAW files.", "The reference was calculated at its measured structure.", "The remaining notes are on the crystal's structure and ground state.", "The gap in r²SCAN is typically 20 to 30% too narrow, by our tests."], "values": {"binding_energy_from_the_valence_band_top_eV": 530.45, "binding_energy_shift_eV": 0.45, "initial_state_part_eV": -1.8, "screening_part_eV": 2.25, "binding_energy_from_the_valence_band_top_by_site_eV": {"O1": 530.16, "O2": 530.01, "O3": 531.14, "O4": 530.13, "O5": 530.19, "O6": 531.08}, "binding_energy_shift_by_site_eV": {"O1": 0.16, "O2": 0.01, "O3": 1.14, "O4": 0.13, "O5": 0.19, "O6": 1.08}, "initial_state_part_by_site_eV": {"O1": -1.99, "O2": -2.28, "O3": -1.07, "O4": -2.24, "O5": -2.13, "O6": -1.1}, "screening_part_by_site_eV": {"O1": 2.15, "O2": 2.29, "O3": 2.21, "O4": 2.37, "O5": 2.32, "O6": 2.18}, "counted_from": "the valence band's top", "reference_counted_from": "the Fermi level"}, "structure": {"cell": {"a": 4.753, "b": 5.899, "c": 22.227, "beta": 96.16}, "sites": [["Sn", "4e", 0.2309, 0.128, 0.0682], ["Sn", "4e", 0.2512, 0.6589, 0.183], ["C", "4e", 0.4382, 0.5858, 0.0213], ["P", "4e", 0.2242, 0.7322, 0.8268], ["O", "4e", 0.0904, 0.1841, 0.6627], ["O", "4e", 0.2415, 0.5928, 0.2764], ["O", "4e", 0.2663, 0.5121, 0.0558], ["O", "4e", 0.348, 0.5018, 0.8109], ["O", "4e", 0.3648, 0.6692, 0.3867], ["O", "4e", 0.4828, 0.2132, 0.982]], "relaxed_in": "r²SCAN", "starting_structure": "a calculated one from the Materials Project"}, "ground_state": {"method": "r²SCAN", "program": "our DFT code", "energy_above_hull_meV_per_atom": 112, "magnetic_order": "none"}, "notes_on_the_results": {"notes": ["In r²SCAN, whose gaps are usually too narrow, the hole at O6 pulls an empty level down to the valence band, and 0.1 electrons fall into it. That makes the energy less sure than usual. If a real hole does so too, its line has satellites, and this is the energy of its best screened part."]}, "run_times": {"this_property": ["Our DFT code, r²SCAN DFPT permittivity and Born charges with their ground state (40 atoms, 30 k-points, further k-points of its own for the field's response): 56 s on 16 vCPUs (AMD EPYC).", "pydefect, image-charge correction: 2 s on 4 vCPUs (AMD EPYC).", "Its runs, timed or not, include those on its reference."]}}